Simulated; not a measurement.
{"formula": "Li2GeO3", "space_group": "Cmc2_1", "property": "the elastic constants, and the bulk, shear and Young's moduli", "method": {"name": "small strains, starting from the crystal as relaxed in optB88-vdW", "program": "VASP 6.6.1", "run_in": "optB88-vdW", "as_run": ["VASP strained the relaxed crystal, in optB88-vdW."], "in_general": "The cell is strained slightly along each independent direction, its atoms are relaxed, and the elastic constants are read from the stresses, in the ground state's own method and magnetic order. The moduli are Hill's means for a dense polycrystal at 0 K. They say how a perfect crystal gives at first, and nothing of when it yields or breaks. Our DFT code, VASP or ABINIT gives the forces and stresses, and our own scripts fit the constants to them. Outside our DFT code they also relax the atoms, and they correct VASP's stress for its cutoff."}, "notes": ["VASP strained the relaxed crystal, in optB88-vdW."], "structure": {"cell": {"a": 9.621, "b": 5.474, "c": 4.902}, "sites": [["Li", "8b", 0.175, 0.1588, 0], ["Ge", "4a", 0, 0.3201, 0.4906], ["O", "4a", 0, 0.3622, 0.8637], ["O", "8b", 0.1545, 0.1803, 0.3956]], "relaxed_in": "optB88-vdW", "starting_structure": "a measured one from the Crystallography Open Database"}, "values": {"bulk_modulus_in_GPa": 74, "shear_modulus_in_GPa": 43, "Young's_modulus_in_GPa": 107}, "notes_on_the_results": {"notes": ["Elastic constants in GPa (atoms relaxed under strains of about 1%, x along a and y in the plane of a and b): C₁₁ = 131, C₁₂ = 46.9, C₁₃ = 47.2, C₂₂ = 122, C₂₃ = 44.0, C₃₃ = 135, C₄₄ = 51.2, C₅₅ = 43.4, C₆₆ = 36.7.", "A polycrystal, by Hill's mean: bulk modulus 73.7 GPa, shear modulus 42.6 GPa, Young's modulus 107 GPa, Poisson's ratio 0.26."]}, "run_times": {"this_calculation": ["The learned potential PET-OMat, finite-difference Hessian to precondition DFT's relaxation, 7 runs (12 atoms): 9 to 13 s each on 4 vCPUs (AMD EPYC), summing to 82 s.", "VASP, optB88-vdW relaxation in a fixed cell for the elastic constants, 7 runs (12 atoms, 144 k-points): from 94 s (2 steps) to 2.9 min (3 steps) on 16 vCPUs, summing to 18 min.", "Together these used 5.0 vCPU-hours."]}}